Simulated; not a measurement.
{"material": "amorphous SiO₂/largely crystalline HfO₂ with an oxide layer of 75% Ga and 25% Pr", "family": "dipole layers between amorphous silica and largely crystalline hafnia", "design": {"dopant": "Ga", "codopant": "Pr", "share": 25}, "added_cations_1e14_per_cm2": {"Ga": 5.44, "Pr": 1.81}, "method": "Learned potentials made this structure. NEP89 quenched the two films, and PET-MAD relaxed them, and then, with every mass set to 25 u, melted the middle of the stack at 5000 K, held it at 3200 K for 4.5 ps, cooled it to 1400 K in 9 ps and then to 100 K, and relaxed it. r²SCAN in our DFT code at 500 eV (PAW, Γ point, dipole correction) then relaxed it for up to 12 steps, towards 0.12 eV/Å. Atoms tagged 0 stayed where the potentials put them, and those tagged 2 moved as one body. The undoped stacks' and crystalline oxides' values were calculated beforehand in our DFT code, with the same PAW files. A threshold shift is the vacuum step of a blank, which is the same stack with a layer of HfO₂, less this stack's. The learned potential is poor for open 4f shells, so it melted La in place of Pr, and only the DFT relaxation tells the two apart. There Pr is trivalent, with its 4f electrons held in the core, so their levels are left out of the gap.", "check_against_measurements": "This method missed its check: for six elements, differences between mean shifts were 0.32 V off, where 0.25 was allowed and predicting no change gives 0.44. That supports a large change's direction, and not its size. The other quantities are unchecked. No measured shift was compared for Ga. No measured shift was compared for Pr.", "limits": "There is no silicon channel, gate metal or fixed charge, and the layer was put at the interface by hand. The potentials have no explicit long-range electrostatics. PET-MAD's energies favour large dipoles more than r²SCAN's do, so it probably exaggerates differences between layers. The slab's free faces can set its gap. The melt's height is fixed by an assumed volume for each oxide, which the added thickness mostly repeats.", "note": "This is one small glass. Its step scatters from glass to glass by 0.6 to 1.2 V, depending on the layer, so only the mean of many is a prediction. A state's shares are as our DFT code divides it among the atoms, and another division would give other shares.", "caution": "Some of these results are doubtful; see the notes after them.", "zero_of_the_shifts": "The blank only adds HfO₂ to HfO₂, which should shift nothing, yet its vacuum step lies 0.26 ± 0.05 V from that of the stack with no layer, for an unknown cause. So the zero of these shifts is unsure by about that much, and those from the blank were mostly more negative than the measured ones. This layer's mean shift is negative from the blank and positive from the stack with no layer, so the calculation doesn't show which way it moves a threshold.", "threshold_shift_of_all_cells_V": {"mean": -0.034, "standard_error": 0.068, "cells": 127, "mean_from_the_stack_with_no_layer": 0.227}, "r2SCAN": {"vacuum_step_hafnia_less_silica_eV": -0.902, "slab_gap_eV": 4.311, "highest_filled_state_shares": {"O": 0.95, "Si": 0.0, "Hf": 0.05, "Pr": 0.0, "Ga": 0.0}, "lowest_empty_state_shares": {"O": 0.59, "Si": 0.03, "Hf": 0.21, "Pr": 0.04, "Ga": 0.14}, "threshold_shift_V": -0.721, "largest_force_left_eV_per_angstrom": 0.092, "dopants": {"Ga": {"effective_coordination_number": 3.98, "oxygen_bond_angstrom": 1.871, "share_of_its_oxygens_on_Si": 0.13, "share_of_its_oxygens_on_Hf": 0.83}, "Pr": {"effective_coordination_number": 4.32, "oxygen_bond_angstrom": 2.396, "share_of_its_oxygens_on_Si": 0.14, "share_of_its_oxygens_on_Hf": 0.86}}, "Si_O_Si_bridges": 46, "oxygens_on_one_Si": 4, "O_O_bonds": 0}, "structure_from_the_learned_potentials": {"cell_angstrom": [10.5, 10.5, 29.0], "elements": "O Si O Si O O O Si Si Si Si O O O O O O O Si O O O O O O O O Si Si O O O Si Si Si Si O O O O O Si O Si Si O O Si O O O Si Si Si O O Si O O O O O O O O O O Si Si O O Si O O O O Hf O Hf O Hf O O O O O O O Hf O O O O Hf O Hf Hf Hf Hf Hf O O O O O O O O Hf Hf O O O O O O O O Hf Hf O O Hf O Hf O O Hf O Hf O Hf O O Hf O Hf O Hf Hf O Hf O O Pr O O Ga O O O O O O Ga O Ga O Ga Ga O Ga Pr O", "tags": "11100011011101111000110011011101001011001111000111100000000100000100000112211211111112122112122122112222121111211122211212222222211211212212112211111111111111111111", "positions_angstrom": [[8.328, 5.792, 12.23], [3.295, 2.268, 12.109], [6.399, 2.38, 10.035], [8.991, 2.382, 6.452], [5.299, 9.043, 7.351], [9.316, 6.219, 5.366], [5.301, 7.614, 17.796], [8.926, 1.075, 11.564], [4.609, 7.704, 7.934], [2.037, 4.953, 11.415], [6.325, 2.352, 11.666], [3.054, 1.897, 10.586], [9.418, 9.768, 7.713], [9.816, 2.076, 12.434], [7.188, 5.253, 9.885], [3.007, 6.28, 11.432], [4.382, 5.113, 9.622], [3.86, 3.095, 8.239], [1.38, 1.75, 6.811], [6.755, 5.609, 5.358], [2.707, 3.787, 12.398], [4.553, 7.664, 9.579], [10.026, 8.776, 5.365], [5.055, 3.831, 6.099], [6.68, 3.852, 12.15], [8.782, 1.299, 9.969], [8.08, 2.36, 7.806], [4.422, 6.4, 10.606], [9.786, 6.212, 11.612], [10.018, 7.699, 12.223], [10.437, 7.407, 7.564], [7.379, 1.2, 12.146], [5.292, 5.45, 6.032], [2.692, 6.386, 6.383], [2.582, 0.823, 9.48], [8.342, 5.941, 8.992], [5.659, 6.27, 11.657], [9.66, 5.863, 10.004], [0.071, 2.704, 6.724], [8.96, 0.892, 5.747], [1.954, 4.371, 9.9], [1.988, 10.25, 13.471], [0.595, 5.3, 12.064], [0.522, 9.442, 11.056], [9.948, 10.167, 6.215], [8.339, 5.241, 7.551], [8.464, 3.611, 5.533], [7.466, 1.59, 9.071], [0.003, 8.476, 9.873], [1.637, 9.228, 12.257], [4.883, 2.057, 12.361], [4.161, 2.634, 6.717], [5.199, 0.071, 7.866], [8.218, 5.172, 5.932], [0.951, 0.298, 6.213], [2.693, 2.35, 6.045], [10.4, 7.28, 5.933], [2.547, 5.174, 7.476], [3.906, 0.121, 8.844], [1.492, 10.389, 10.157], [8.208, 7.57, 8.832], [5.4, 6.366, 7.399], [3.919, 6.022, 5.349], [6.625, 0.3, 8.574], [1.715, 1.569, 8.374], [0.522, 10.421, 14.188], [4.995, 1.237, 6.74], [9.597, 8.398, 8.563], [3.162, 4.442, 8.804], [3.12, 7.67, 7.277], [1.366, 6.71, 5.531], [6.969, 5.3, 11.499], [6.757, 3.077, 16.095], [1.838, 9.714, 23.647], [1.839, 6.216, 23.651], [0.035, 9.752, 20.059], [8.779, 2.909, 16.365], [1.836, 2.713, 23.648], [6.866, 6.24, 18.17], [5.23, 1.258, 17.901], [1.536, 9.828, 18.563], [6.244, 9.485, 15.947], [8.095, 1.498, 17.723], [5.552, 6.24, 19.976], [0.23, 5.955, 19.786], [4.243, 4.466, 21.638], [8.394, 9.766, 18.78], [9.492, 4.472, 21.637], [2.989, 7.964, 23.223], [2.821, 9.208, 19.83], [5.412, 9.831, 20.002], [9.496, 7.964, 21.638], [3.082, 6.493, 19.424], [2.985, 0.964, 23.22], [6.764, 0.966, 21.834], [9.346, 7.985, 19.304], [0.403, 9.714, 22.118], [5.654, 6.216, 22.122], [4.394, 8.091, 19.545], [9.24, 0.98, 19.49], [9.489, 0.97, 21.635], [1.518, 4.466, 21.833], [9.529, 9.718, 23.586], [9.527, 2.718, 23.588], [8.25, 6.228, 19.684], [9.531, 6.216, 23.593], [9.684, 10.146, 11.687], [4.181, 7.176, 15.042], [2.529, 7.909, 15.716], [9.291, 4.372, 19.493], [6.768, 4.467, 21.832], [8.136, 7.703, 17.604], [8.002, 2.702, 19.869], [2.412, 4.149, 18.75], [4.239, 0.965, 21.638], [7.09, 6.215, 23.651], [4.28, 9.717, 23.595], [10.249, 3.734, 17.656], [4.105, 4.7, 19.556], [8.234, 0.966, 23.219], [3.077, 9.684, 14.481], [4.28, 6.213, 23.591], [8.239, 7.965, 23.222], [1.523, 7.965, 21.832], [2.985, 4.463, 23.222], [7.087, 2.718, 23.649], [6.77, 7.964, 21.834], [5.65, 2.717, 22.121], [7.089, 9.714, 23.648], [8.074, 9.819, 16.571], [5.319, 4.498, 17.931], [5.651, 9.714, 22.122], [5.162, 2.769, 19.977], [0.146, 2.692, 19.986], [0.4, 2.716, 22.118], [2.698, 1.142, 18.922], [8.237, 4.466, 23.221], [1.514, 0.965, 21.831], [1.392, 2.542, 18.208], [0.402, 6.217, 22.122], [4.109, 3.704, 15.201], [6.531, 2.745, 18.37], [4.245, 7.971, 21.64], [4.277, 2.715, 23.59], [1.913, 4.33, 15.152], [2.123, 2.322, 16.348], [0.558, 8.001, 18.177], [1.518, 6.265, 18.487], [0.175, 0.843, 18.011], [1.06, 7.48, 14.541], [2.03, 6.113, 16.725], [2.779, 9.44, 17.018], [6.52, 6.05, 16.008], [2.494, 1.285, 13.122], [10.02, 1.508, 14.157], [10.234, 3.176, 14.962], [5.644, 7.737, 15.93], [7.894, 4.391, 17.924], [5.549, 4.486, 15.904], [10.157, 8.43, 13.948], [8.908, 8.808, 15.148], [4.392, 0.893, 19.643], [4.016, 1.008, 15.981], [8.737, 1.046, 15.407]]}, "structure_after_r2SCAN": {"cell_angstrom": [10.5, 10.5, 29.0], "elements": "O Si O Si O O O Si Si Si Si O O O O O O O Si O O O O O O O O Si Si O O O Si Si Si Si O O O O O Si O Si Si O O Si O O O Si Si Si O O Si O O O O O O O O O O Si Si O O Si O O O O Hf O Hf O Hf O O O O O O O Hf O O O O Hf O Hf Hf Hf Hf Hf O O O O O O O O Hf Hf O O O O O O O O Hf Hf O O Hf O Hf O O Hf O Hf O Hf O O Hf O Hf O Hf Hf O Hf O O Pr O O Ga O O O O O O Ga O Ga O Ga Ga O Ga Pr O", "tags": "11100011011101111000110011011101001011001111000111100000000100000100000112211211111112122112122122112222121111211122211212222222211211212212112211111111111111111111", "positions_angstrom": [[8.342, 5.778, 12.21], [3.341, 2.184, 12.12], [6.443, 2.37, 10.042], [8.991, 2.382, 6.452], [5.299, 9.043, 7.351], [9.316, 6.219, 5.366], [5.606, 7.243, 17.822], [8.989, 1.026, 11.572], [4.609, 7.704, 7.934], [2.056, 4.872, 11.447], [6.376, 2.343, 11.67], [3.061, 1.861, 10.595], [9.418, 9.768, 7.713], [9.946, 1.953, 12.456], [7.186, 5.25, 9.874], [3.02, 6.204, 11.455], [4.39, 5.118, 9.602], [3.86, 3.095, 8.239], [1.38, 1.75, 6.811], [6.755, 5.609, 5.358], [2.73, 3.696, 12.443], [4.529, 7.659, 9.58], [10.026, 8.776, 5.365], [5.055, 3.831, 6.099], [6.674, 3.857, 12.144], [8.807, 1.262, 9.976], [8.08, 2.36, 7.806], [4.416, 6.387, 10.608], [9.819, 6.145, 11.599], [10.122, 7.608, 12.236], [10.437, 7.407, 7.564], [7.452, 1.22, 12.167], [5.292, 5.45, 6.032], [2.692, 6.386, 6.383], [2.574, 0.811, 9.477], [8.342, 5.941, 8.992], [5.67, 6.278, 11.638], [9.666, 5.839, 9.986], [0.071, 2.704, 6.724], [8.96, 0.892, 5.747], [1.985, 4.314, 9.919], [2.175, 10.062, 13.414], [0.589, 5.182, 12.035], [0.557, 9.396, 11.042], [9.948, 10.167, 6.215], [8.339, 5.241, 7.551], [8.464, 3.611, 5.533], [7.494, 1.572, 9.077], [0.016, 8.442, 9.861], [1.763, 9.133, 12.142], [4.933, 2.002, 12.331], [4.161, 2.634, 6.717], [5.199, 0.071, 7.866], [8.218, 5.172, 5.932], [0.951, 0.298, 6.213], [2.693, 2.35, 6.045], [10.4, 7.28, 5.933], [2.547, 5.174, 7.476], [3.906, 0.121, 8.844], [1.457, 10.394, 10.128], [8.208, 7.57, 8.832], [5.4, 6.366, 7.399], [3.919, 6.022, 5.349], [6.625, 0.3, 8.574], [1.715, 1.569, 8.374], [0.716, 10.164, 14.157], [4.995, 1.237, 6.74], [9.597, 8.398, 8.563], [3.162, 4.442, 8.804], [3.12, 7.67, 7.277], [1.366, 6.71, 5.531], [6.973, 5.301, 11.488], [7.032, 2.696, 16.127], [2.144, 9.322, 23.677], [2.145, 5.824, 23.681], [0.35, 9.366, 20.081], [9.061, 2.569, 16.411], [2.142, 2.322, 23.677], [7.17, 5.851, 18.2], [5.489, 0.878, 17.902], [1.815, 9.458, 18.553], [6.563, 9.135, 15.99], [8.382, 1.099, 17.746], [5.854, 5.829, 19.996], [0.54, 5.592, 19.792], [4.549, 4.075, 21.668], [8.686, 9.379, 18.844], [9.798, 4.08, 21.666], [3.295, 7.573, 23.253], [3.15, 8.81, 19.751], [5.723, 9.446, 20.028], [9.802, 7.572, 21.668], [3.389, 6.111, 19.438], [3.291, 0.573, 23.25], [7.07, 0.575, 21.864], [9.657, 7.582, 19.336], [0.709, 9.322, 22.148], [5.96, 5.824, 22.152], [4.717, 7.693, 19.582], [9.533, 0.592, 19.532], [9.795, 0.579, 21.665], [1.824, 4.075, 21.863], [9.835, 9.326, 23.616], [9.833, 2.327, 23.617], [8.548, 5.83, 19.728], [9.837, 5.824, 23.623], [9.704, 10.068, 11.686], [4.492, 6.957, 15.022], [2.812, 7.645, 15.632], [9.584, 3.994, 19.528], [7.074, 4.076, 21.862], [8.436, 7.31, 17.666], [8.298, 2.318, 19.888], [2.712, 3.808, 18.701], [4.545, 0.574, 21.667], [7.396, 5.824, 23.68], [4.586, 9.325, 23.625], [10.544, 3.368, 17.697], [4.394, 4.314, 19.58], [8.541, 0.575, 23.249], [3.306, 9.476, 14.364], [4.586, 5.822, 23.621], [8.545, 7.573, 23.252], [1.829, 7.574, 21.861], [3.291, 4.072, 23.251], [7.393, 2.326, 23.678], [7.076, 7.573, 21.863], [5.956, 2.325, 22.151], [7.395, 9.323, 23.678], [8.365, 9.514, 16.652], [5.595, 4.102, 17.95], [5.957, 9.323, 22.152], [5.458, 2.375, 20.002], [0.449, 2.313, 20.022], [0.706, 2.325, 22.148], [2.971, 0.78, 19.001], [8.543, 4.075, 23.251], [1.82, 0.574, 21.861], [1.681, 2.162, 18.274], [0.708, 5.825, 22.152], [4.382, 3.303, 15.235], [6.807, 2.343, 18.39], [4.551, 7.58, 21.67], [4.583, 2.324, 23.62], [2.173, 3.968, 15.276], [2.368, 1.943, 16.396], [0.857, 7.634, 18.186], [1.833, 5.923, 18.479], [0.451, 0.475, 18.037], [1.373, 7.227, 14.418], [2.322, 5.851, 16.688], [2.984, 9.188, 16.917], [6.78, 5.674, 16.04], [2.594, 1.146, 13.121], [10.227, 1.261, 14.132], [10.503, 2.889, 14.994], [5.962, 7.392, 15.965], [8.179, 4.003, 17.954], [5.826, 4.096, 15.936], [10.419, 8.193, 13.987], [9.276, 8.477, 15.305], [4.684, 0.491, 19.661], [4.265, 0.693, 15.96], [8.996, 0.74, 15.412]]}, "notes_on_the_results": {"known_limit": "Where our DFT code holds a lanthanide's 4f shell in the core, it uses pslibrary's PAW files with an added f projector. That projector was set by agreement with VASP, so a repeat in VASP isn't wholly independent. "}, "run_times": ["melt and quench of 2 cells with the learned potential PET-MAD, 64 runs (164 atoms): 2,189 to 5,315 s each on 4 vCPUs (AMD EPYC, Intel Xeon).", "r²SCAN relaxation in our DFT code, 127 runs (164 atoms): 112 to 1,288 s each on 16 vCPUs (AMD EPYC, Intel Xeon).", "HSE06 single point in our DFT code, 4 runs (164 atoms): 423 to 804 s each on 16 vCPUs (AMD EPYC, Intel Xeon).", "r²SCAN relaxation in our DFT code (164 atoms): 599 s on 16 vCPUs (AMD EPYC)."]}